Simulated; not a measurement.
{"formula": "TlPdTe", "space_group": "C2/m", "property": "electric field gradients and quadrupole couplings", "method": {"name": "r²SCAN+rVV10", "program": "our DFT code", "known_error": "In our tests on 74 crystals, 83 quadrupole couplings of various elements lay typically 10% from the measured ones, and within 25% four times in five, though small ones can be far off."}, "notes": ["The gradients are for atoms at rest. Vzz is the tensor's principal value of largest size. A coupling is the size of eQVzz/h, for the isotope's tabulated quadrupole moment Q (Stone, IAEA, INDC(NDS)-0833, 2021). A site's number counts its element's sites in the structure's order.", "Spin–orbit coupling is left out, which can move the gradients at and beside Tl and Te. In our tests it moved some heavy elements' by next to nothing, and Bi's in Bi₂Se₃ by over half.", "We haven't compared a gradient at Tl with measurement, so the known error doesn't cover it."], "caution": "Some of these results are doubtful; see the notes after them.", "structure": {"cell": {"a": 12.565, "b": 4.007, "c": 6.404, "beta": 95.55}, "sites": [["Tl", "4i", 0.1453, 0, 0.3789], ["Pd", "2a", 0, 0, 0], ["Pd", "2d", 0, 0.5, 0.5], ["Te", "4i", 0.3859, 0, 0.1353]], "relaxed_in": "r²SCAN+rVV10", "starting_structure": "a calculated one from the Alexandria database"}, "values": {"sites": {"Tl": {"Vzz_1e21_V_per_m2": 11.2, "asymmetry": 0.72}, "Pd1": {"Vzz_1e21_V_per_m2": 4.46, "asymmetry": 0.61, "Vzz_axis": "towards a neighbouring Tl", "isotope": "105Pd", "quadrupole_coupling_size_MHz": 71.2, "highest_NQR_line_MHz": 20.1}, "Pd2": {"Vzz_1e21_V_per_m2": -13.1, "asymmetry": 0.06, "Vzz_axis": "towards a neighbouring Te", "isotope": "105Pd", "quadrupole_coupling_size_MHz": 209, "highest_NQR_line_MHz": 62.6}, "Te": {"Vzz_1e21_V_per_m2": -14.3, "asymmetry": 0.88}}}, "ground_state": {"method": "r²SCAN+rVV10", "program": "our DFT code", "energy_above_hull_meV_per_atom": 30, "magnetic_order": "none"}, "notes_on_the_results": {"notes": ["By Löwdin's projections, Pd1's d orbitals hold 9.27 electrons, and dxy + dx²−y² − (dxz + dyz)/2 − dz² is −0.27, with z along the axis of Vzz; Pd2's d orbitals hold 9.39 electrons, and dxy + dx²−y² − (dxz + dyz)/2 − dz² is +0.16, with z along the axis of Vzz. These counts move charge from anions to cations, so they compare only between sites with like neighbours, and to about 0.03 electron. A positive imbalance makes Vzz more positive, but uneven p orbitals, which aren't counted, often outweigh it.", "The gradient at Pd1 and Pd2 is what is left of large parts that cancel. In our repeats of gradients over 0.3 × 10²¹ V/m² that passed our other checks, our DFT code's and VASP's sizes differed by over a quarter at 3 of 36 sites of Pd and 12 of 55 of Pt.", "At Tl and Te, a coarser mesh of k-points may change the gradient by up to a quarter, or by 0.04 × 10²¹ V/m² where it is small.", "Where the asymmetry is near 1, Vzz's sign and axis say little.", "The remaining notes are on the crystal's structure and ground state.", "The crystal lies 30 meV per atom above another structure of this formula, one from Alexandria in space group C2/m too, with much the same sites but 4% smaller in volume."]}, "run_times": {"this_property": ["Our DFT code, r²SCAN+rVV10 single point with electric field gradients, 2 runs (6 atoms): 21 s (1,250 k-points) and 29 s (2,400 k-points) on 16 vCPUs (Intel Xeon).", "Our DFT code, r²SCAN+rVV10 single point (6 atoms, 576 k-points): 14 s on 16 vCPUs (Intel Xeon).", "Together these used 17 vCPU-minutes."]}}